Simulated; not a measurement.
{"formula": "Y4SiPS2", "space_group": "P2/m", "property": "Bader charges", "method": {"name": "r²SCAN, with Bader's analysis of the density", "program": "our DFT code", "known_error": "In our tests on over 100 crystals, our DFT code's and VASP's mean charges of an element differed by 0.01 e in the median, and by about 0.3 e at most, in perchlorates, where our DFT code's match a calculation with all the electrons."}, "notes": ["A Bader charge is not an oxidation state: in a salt it's usually smaller, and in an alloy it also counts how the atoms share the space.", "Our own script averages the atoms' charges, and gives any maximum of the density on a bond between two like atoms of a non-metal or metalloid to those atoms.", "Electrons between the atoms, as in an electride, count as an atom's unless the density has a maximum there."], "structure": {"cell": {"a": 6.94, "b": 4.009, "c": 6.945, "beta": 109.49}, "sites": [["Y", "2m", 0.2415, 0, 0.7475], ["Y", "2n", 0.2441, 0.5, 0.2485], ["Si", "1a", 0, 0, 0], ["P", "1f", 0, 0.5, 0.5], ["S", "1e", 0.5, 0.5, 0], ["S", "1g", 0.5, 0, 0.5]], "relaxed_in": "r²SCAN", "starting_structure": "a calculated one from the Alexandria database"}, "values": {"mean_charges_e": {"Y": 1.79, "Si": -2.09, "P": -1.97, "S": -1.55}, "mean_basin_volumes_Å3": {"Y": 15.4, "Si": 32.4, "P": 30.6, "S": 28.7}}, "ground_state": {"method": "r²SCAN", "program": "our DFT code", "energy_above_hull_meV_per_atom": 15, "magnetic_order": "none"}, "run_times": {"this_property": ["Our DFT code, r²SCAN single point with Bader charges (8 atoms, 432 k-points): 8 s on 16 vCPUs (AMD EPYC)."]}}